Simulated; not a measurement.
{"formula": "InSnSe2", "space_group": "I4mm", "property": "Bader charges", "method": {"name": "r²SCAN+rVV10, with Bader's analysis of the density", "program": "our DFT code", "known_error": "In our tests on over 100 crystals, our DFT code's and VASP's mean charges of an element differed by 0.01 e in the median, and by about 0.3 e at most, in perchlorates, where our DFT code's match a calculation with all the electrons."}, "notes": ["A Bader charge is not an oxidation state: in a salt it's usually smaller, and in an alloy it also counts how the atoms share the space.", "Our own script averages the atoms' charges, and gives any maximum of the density on a bond between two like atoms of a non-metal or metalloid to those atoms.", "Electrons between the atoms, as in an electride, count as an atom's unless the density has a maximum there.", "The values leave out spin–orbit coupling."], "values": {"mean_charges_e": {"In": 0.83, "Sn": 0.88, "Se": -0.85}, "mean_basin_volumes_Å3": {"In": 21.6, "Sn": 23.2, "Se": 29.0}}, "structure": {"cell": {"a": 4.103, "c": 12.224}, "sites": [["In", "2a", 0, 0, 0], ["Sn", "2a", 0, 0, 0.2518], ["Se", "2a", 0, 0, 0.4815], ["Se", "2a", 0, 0, 0.7721]], "relaxed_in": "r²SCAN+rVV10", "starting_structure": "a calculated one from the Alexandria database"}, "ground_state": {"method": "r²SCAN+rVV10", "program": "our DFT code", "energy_above_hull_meV_per_atom": 86, "magnetic_order": "none"}, "run_times": {"this_property": ["Our DFT code, r²SCAN+rVV10 single point with Bader charges (4 atoms, 2,048 k-points): 40 s on 4 vCPUs (Intel Xeon)."]}}